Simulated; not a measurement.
{"formula": "La6PtSb2", "space_group": "P-62m", "property": "magnetic moments under pressure", "method": {"name": "r²SCAN+rVV10, from cells of slightly less and more volume with the shape and atoms relaxed, at 0 K", "program": "dft", "known_error": "In our tests of r²SCAN on three strongly magnetic metals, the net moment's fall with pressure was within 12% of the measured one in two of them, but three times too small in YFe₂, and in 29 crystals whose d ln m/d ln V was 1 or more, another meta-GGA found no magnetic order in half, and typically differed by a factor of two in the rest."}, "notes": ["The values leave out spin–orbit coupling.", "The remaining notes are on the crystal's structure and ground state.", "r²SCAN+rVV10 can give a metal moments that are too large, or that the real one lacks, and can choose the wrong order."], "caution": "The crystal's structure or ground state is in some doubt; see the notes after the results.", "structure": {"cell": {"a": 8.761, "c": 4.232}, "sites": [["La", "3f", 0.4118, 0, 0], ["La", "3g", 0.7559, 0, 0.5], ["Pt", "1a", 0, 0, 0], ["Sb", "2d", "1/3", "2/3", 0.5]], "relaxed_in": "r²SCAN+rVV10", "starting_structure": "a calculated one from the Alexandria database"}, "values": {"log_moment_slope_with_log_volume": 3.69, "hydrostatic_bulk_modulus_GPa": 49.6}, "ground_state": {"method": "r²SCAN+rVV10", "program": "dft", "energy_above_hull_meV_per_atom": 36, "magnetic_order": "ferrimagnetic"}, "notes_on_the_results": {"notes": ["With 2% less and more volume (steps of 0.02 in ln V), and the shape and atoms relaxed, in the same magnetic order, the pressure changes by +1.03 and −0.96 GPa, which is a bulk modulus of 49.6 GPa. Each 1% of volume changes a by 0.27% and c by 0.46%.", "The integral of the spin density's size, which is 0.33 μB per atom, changes by −7.86% when squeezed and by +6.89% when stretched, so d ln m/d ln V is 3.69. The net moment changes by −0.093 and +0.101 μB per formula unit.", "The remaining notes are on the crystal's structure and ground state.", "In its magnetic order, a distortion shifts atoms by up to 0.02 Å, which is averaged out in the structure that is given."]}, "run_times": {"this_property": ["r²SCAN+rVV10 relaxation in a fixed cell, 6 runs (9 atoms, 360 k-points, spin-polarised): from 65 s (1 step) to 8.9 min (4 steps) on 16 vCPUs, summing to 20 min."]}}